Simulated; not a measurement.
{"formula": "ScAuGa2", "space_group": "Cmcm", "property": "plasma frequency and Fermi velocity", "method": {"name": "r²SCAN", "program": "The DFT code and BoltzTraP2 26.3.1", "known_error": "In our tests on 28 metals, its plasma frequencies missed the measured ones by 13% in the median and were mostly too high, most of all in the magnets Fe and FeSn, at 1.7 and 2.6 times the measured."}, "notes": ["BoltzTraP2 interpolated the bands from 1623 irreducible k-points. The sums over the Fermi surface are at 300 K, without spin–orbit coupling. The plasma frequency is Drude's, unscreened. All electrons are taken to have one mean free path λ, which isn't calculated. Correlations that make electrons heavier are left out."], "values": {"plasma_frequency_eV": 4.11, "rms_fermi_velocity_1e5_m_per_s": 5.36, "resistivity_times_mean_free_path_1e-16_ohm_m2": 17.6, "lowest_plasma_frequency_eV": 3.82, "highest_plasma_frequency_eV": 4.52, "resistivity_times_mean_free_path_along_best_axis_1e-16_ohm_m2": 13.9, "resistivity_times_mean_free_path_along_worst_axis_1e-16_ohm_m2": 20.5}, "structure": {"cell": {"a": 4.292, "b": 10.034, "c": 6.529}, "sites": [["Sc", "4c", 0, 0.0833, 0.25], ["Au", "4c", 0, 0.7943, 0.25], ["Ga", "8f", 0, 0.3798, 0.0483]], "relaxed_in": "r²SCAN", "starting_structure": "a calculated one from the Alexandria database"}, "ground_state": {"method": "r²SCAN", "program": "dft", "energy_above_hull_meV_per_atom": 4, "magnetic_order": "none"}, "notes_on_the_results": {"notes": ["The plasma frequency is 4.52 eV along b, 3.97 along a and 3.82 along c, with a root mean square of 4.11. On their own k-mesh, these sums have 0.40 states per eV and atom at the Fermi level.", "The resistivity times λ is 13.9 × 10⁻¹⁶ Ω m² along b, 20.0 along c and 20.5 along a, with a harmonic mean of 17.6."]}, "run_times": {"this_property": ["r²SCAN single point with band energies (8 atoms, 288 k-points, bands at 108 k-points): 17 s on 4 vCPUs (AMD EPYC).", "r²SCAN single point with band energies, 6 runs (8 atoms, 288 k-points): from 11 s (bands at 240 k-points) to 26 s (bands at 1,623 k-points) on 16 vCPUs (AMD EPYC), summing to 92 s.", "BoltzTraP2, band interpolation and Boltzmann transport, 4 runs (8 atoms, 5 bands): from 5 s (108 irreducible k-points) to 23 s (1,623 irreducible k-points) on 4 vCPUs (AMD EPYC), summing to 46 s.", "Together these used 29 vCPU-minutes."]}}